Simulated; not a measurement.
{"formula": "LaScSi4", "space_group": "Pbam", "property": "orbital make-up of the electronic states", "method": {"name": "r²SCAN, with Löwdin's projections of the states", "program": "our DFT code", "known_error": "In our tests on 61 crystals, our DFT code and VASP agreed within 0.05 eV on a centre and 1 point on a share nine times in ten, but another choice of orbitals often changes a share by 10 to 60% of itself, and typically moves a centre by 0.1 eV, or by 0.3 for an early metal's d and 0.7 for a metal's p."}, "notes": ["Our DFT code projects the states on free atoms' orbitals, made orthogonal by Löwdin's method, and our own script averages over energy, so counts and shares are approximate.", "A shell's centre is the mean energy of the middle 80% of its filled states, over all its element's atoms, and its marks are the means around their 10% and 90% points. Its count includes its share of the bonds, so a formally empty shell has one too.", "Energies are from the Fermi level, and states are counted down to −12 eV, or −17 for La 5d, Sc 3d and Si 3p. A shell may have gaps between its marks, so its centre is a mean and needn't be a level. Weight in a distant band can pull a mark far out, and the centre too.", "Densities of states are of both spins, and are converged to about 5%, except beside narrow peaks and in dips. Those at the Fermi level are averaged over about 0.1 eV, so beside a steep edge they take in its tail.", "The rest of the states lies in shells that aren't named, such as most elements' outer s, or in no orbital, as between the atoms. Most metals' empty p shells aren't projected on, so their neighbours' counts and shares take in part of that weight.", "The d shells of La and Sc are wide enough to take in part of the neighbours' states, so their weight in the filled states and at the Fermi level can be too high.", "The f shell of La is empty in the free atom, so its count is mixed in from other states, and its weight in the filled states and at the Fermi level depends much on the projection."], "structure": {"cell": {"a": 7.7, "b": 15.23, "c": 4}, "sites": [["La", "4g", 0.124, 0.1523, 0], ["Sc", "4g", 0.1301, 0.4125, 0], ["Si", "4h", 0.0245, 0.6926, 0.5], ["Si", "4h", 0.1234, 0.9543, 0.5], ["Si", "4h", 0.1268, 0.5462, 0.5], ["Si", "4h", 0.2191, 0.8061, 0.5]], "relaxed_in": "r²SCAN", "starting_structure": "a calculated one from the Alexandria database"}, "values": {"filled_shells": {"La 5d": {"electrons_per_atom": 2.2, "centre_eV": -2.67, "lower_mark_eV": -8.4, "upper_mark_eV": -0.5}, "La 4f": {"electrons_per_atom": 0.2, "centre_eV": -1.31, "lower_mark_eV": -5.1, "upper_mark_eV": -0.2}, "Sc 3d": {"electrons_per_atom": 2.1, "centre_eV": -2.13, "lower_mark_eV": -7.2, "upper_mark_eV": -0.4}, "Si 3p": {"electrons_per_atom": 2.9, "centre_eV": -4.06, "lower_mark_eV": -8.5, "upper_mark_eV": -1.2}}, "states_at_the_fermi_level_per_eV_per_atom": 0.34, "mean_states_per_eV_per_atom_in_ranges_from_the_fermi_level": {"−1.5 to 0 eV": 0.46, "−0.3 to 0 eV": 0.41, "0 to 0.3 eV": 0.38, "0 to 1.5 eV": 0.5}, "shares_at_the_fermi_level_percent": {"Si 3p": 35, "Sc 3d": 20, "La 5d": 17, "La 4f": 7, "the rest": 21}, "states_at_the_fermi_level_per_eV_per_atom_of_its_element": {"La 5d": 0.35, "La 4f": 0.13, "Sc 3d": 0.41, "Si 3p": 0.18}}, "ground_state": {"method": "r²SCAN", "program": "our DFT code", "energy_above_hull_meV_per_atom": 87, "magnetic_order": "none"}, "notes_on_the_results": {"notes": ["Within 1.5 eV of the Fermi level the density of states, per eV and atom and averaged over about 0.1 eV, is highest (0.69) at +1.30 eV. Within 1.5 eV of the Fermi level it is lowest (0.34) at the Fermi level."]}, "run_times": {"this_property": ["Our DFT code, r²SCAN single point with density of states (24 atoms, 135 k-points, 765-point k-mesh for the density of states): 1.7 min on 16 vCPUs (Intel Xeon)."]}}